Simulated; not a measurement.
{"formula": "Sc5Rh6Sn", "space_group": "Immm", "property": "electric field gradients and quadrupole couplings", "method": {"name": "r²SCAN", "program": "dft", "known_error": "In our tests on 74 crystals, 83 quadrupole couplings of various elements lay typically 10% from the measured ones, and within 25% four times in five, though small ones can be far off."}, "notes": ["The gradients are for atoms at rest. Vzz is the tensor's principal value of largest size. A coupling is the size of eQVzz/h, for the isotope's tabulated quadrupole moment Q (Stone, IAEA, INDC(NDS)-0833, 2021). A site's number counts its element's sites in the structure's order.", "Spin–orbit coupling is left out, which can move the gradients at and beside Sn. In our tests it moved some heavy elements' by next to nothing, and Bi's in Bi₂Se₃ by over half."], "caution": "Some of these results are doubtful; see the notes after them.", "structure": {"cell": {"a": 4.537, "b": 6.414, "c": 13.592}, "sites": [["Sc", "2a", 0, 0, 0], ["Sc", "4i", 0, 0, 0.3377], ["Sc", "4j", 0.5, 0, 0.1687], ["Rh", "4h", 0, 0.2561, 0.5], ["Rh", "8l", 0, 0.2479, 0.1674], ["Sn", "2d", 0.5, 0, 0.5]], "relaxed_in": "r²SCAN", "starting_structure": "a guess, made by putting other elements into another crystal's structure, and relaxing or resizing it with learned potentials"}, "values": {"sites": {"Sc1": {"Vzz_1e21_V_per_m2": -1.73, "asymmetry": 0.65, "Vzz_axis": "along a", "isotope": "45Sc", "quadrupole_coupling_size_MHz": 9.22, "highest_NQR_line_MHz": 1.89}, "Sc2": {"Vzz_1e21_V_per_m2": 0.36, "asymmetry": 0.52, "Vzz_axis": "along a", "isotope": "45Sc", "quadrupole_coupling_size_MHz": 1.92, "highest_NQR_line_MHz": 0.399}, "Sc3": {"Vzz_1e21_V_per_m2": 0.41, "asymmetry": 0.71, "Vzz_axis": "along b", "isotope": "45Sc", "quadrupole_coupling_size_MHz": 2.2, "highest_NQR_line_MHz": 0.447}, "Rh1": {"Vzz_1e21_V_per_m2": 3.48, "asymmetry": 0.76}, "Rh2": {"Vzz_1e21_V_per_m2": -2.79, "asymmetry": 0.13}, "Sn": {"Vzz_1e21_V_per_m2": 1.72, "asymmetry": 0.01}}}, "ground_state": {"method": "r²SCAN", "program": "dft", "energy_above_hull_meV_per_atom": 10, "magnetic_order": "none"}, "notes_on_the_results": {"notes": ["At Rh1, Rh2 and Sn, a coarser mesh of k-points may change the gradient by up to a quarter, or by 0.04 × 10²¹ V/m² where it is small."]}, "run_times": {"this_property": ["r²SCAN single point with electric field gradients, 2 runs (12 atoms): 7 s (480 k-points) and 29 s (960 k-points) on 16 vCPUs."]}}